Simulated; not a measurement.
{"formula": "Mo3S7Cl4", "space_group": "P2_1/c", "property": "spin–orbit splittings at the band edges", "method": {"name": "r²SCAN with spin–orbit coupling", "program": "dft", "known_error": "In our tests on 11 semiconductors with no atom heavier than tellurium, r²SCAN's split-off energies were typically 5% under the measured ones (in Carrier and Wei, arXiv:cond-mat/0403409), while its gaps are usually too narrow, and its spin splittings have had only one test against measurement (Sakano et al., arXiv:1205.3005)."}, "notes": ["The bands, and so the gap, were made self-consistent with spin–orbit coupling, with no atom moved.", "The crystal has an inversion, which with time reversal keeps every level twofold, so no band's spins are split.", "Coordinates of k are in the reciprocal axes of the conventional cell.", "The remaining notes are on the crystal's structure and ground state.", "The gap in r²SCAN+rVV10 is typically 20 to 30% too narrow, by our tests."], "values": {"r²SCAN_gap_without_the_coupling_eV": 1.95, "r²SCAN_gap_with_the_coupling_eV": 1.94, "valence_top_at": "zone-boundary point k = (0.5, 0, 0)", "conduction_bottom_at": "Γ", "valence_spin_splitting_meV": 0, "valence_spin_splitting_coefficient_α_eV_Å": 0, "conduction_spin_splitting_meV": 0, "conduction_spin_splitting_coefficient_α_eV_Å": 0}, "structure": {"cell": {"a": 9.395, "b": 12.113, "c": 13.901, "beta": 123.32}, "sites": [["Mo", "4e", 0.0981, 0.1626, 0.2755], ["Mo", "4e", 0.1413, 0.1163, 0.7818], ["Mo", "4e", 0.3799, 0.2472, 0.2927], ["S", "4e", 0.0914, 0.2158, 0.9083], ["S", "4e", 0.096, 0.2321, 0.6331], ["S", "4e", 0.1226, 0.7047, 0.7528], ["S", "4e", 0.3193, 0.0456, 0.2783], ["S", "4e", 0.3848, 0.1212, 0.4273], ["S", "4e", 0.3997, 0.047, 0.7925], ["S", "4e", 0.436, 0.1193, 0.9356], ["Cl", "4e", 0.0301, 0.0164, 0.3766], ["Cl", "4e", 0.1256, 0.5513, 0.3888], ["Cl", "4e", 0.3121, 0.7154, 0.0931], ["Cl", "4e", 0.4343, 0.2383, 0.1367]], "relaxed_in": "r²SCAN+rVV10", "starting_structure": "a measured one from the Crystallography Open Database"}, "ground_state": {"method": "r²SCAN+rVV10", "program": "dft", "energy_above_hull_meV_per_atom": 0, "magnetic_order": "none"}, "notes_on_the_results": {"notes": ["Without the coupling, neither edge is a threefold level that lies clear of the other bands, so no split-off energy is given."]}, "run_times": {"this_property": ["r²SCAN single point, 2 runs (56 atoms): 12 s (8 k-points) and 26 s (36 k-points) on 16 vCPUs (AMD EPYC).", "r²SCAN single point with band energies, 3 runs (56 atoms, 8 k-points): from 23 s (bands at 15 k-points) to 40 s (bands at 29 k-points) on 16 vCPUs (AMD EPYC), summing to 98 s.", "r²SCAN+SOC single point with band energies (56 atoms, 8 k-points, with a search for the band edges over many further k-points): 85 s on 16 vCPUs (AMD EPYC).", "Together these used 59 vCPU-minutes."]}}